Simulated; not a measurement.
{"formula": "GaAl3O6", "space_group": "R-3", "property": "point defect", "of": {"defect": "F on O's site", "site": ["O", "18f", 0.0011, 0.3114, 0.1259]}, "method": {"name": "HSE06 supercell at one k-point, with the atoms held where r²SCAN left them after a search in PBEsol, and corrected for its size", "program": "VASP 6.6.1, with our DFT code for the band gap and the permittivities, and pydefect 0.10.1 for the correction", "known_error": "Twenty donors' levels were 0.13 eV from measured ones on average, but the eight deeper than 0.1 eV were 0.3 off and the worst 1.2."}, "notes": ["Only the nearest neighbours are listed, so longer bonds may be left out.", "The remaining notes are on the crystal's structure and ground state.", "The gap in r²SCAN is typically 20 to 30% too narrow, by our tests."], "caution": "Some of these results are doubtful; see the notes after them.", "values": {"host_band_gap_eV": 6.88, "stable_charges": [1, 0], "further_charges_may_be_stable": true, "transition_levels": [{"charges": "+1/0", "above_valence_band_eV": null, "below_conduction_band_eV": null}]}, "structure": {"cell": {"a": 4.816, "c": 26.233}, "sites": [["Ga", "6c", 0, 0, 0.0722], ["Al", "6c", 0, 0, 0.1751], ["Al", "6c", 0, 0, 0.3246], ["Al", "6c", 0, 0, 0.4272], ["O", "18f", 0.0011, 0.3114, 0.1259], ["O", "18f", 0.0115, 0.7051, 0.3746]], "relaxed_in": "r²SCAN", "starting_structure": "an ordered model of a disordered alloy, made by putting other elements into a structure from the Materials Project or the Crystallography Open Database and relaxing it with the learned potential PET-OMat"}, "ground_state": {"method": "r²SCAN", "program": "our DFT code", "energy_above_hull_meV_per_atom": 13, "magnetic_order": "none"}, "notes_on_the_results": {"notes": ["Charges from +1 to −1 were calculated, in a supercell of 80 atoms whose images lie 9.6 Å apart. There, at one mean-value k-point, away from Γ, VASP relaxed ten defect structures with PBEsol, and then, with r²SCAN, the best at each charge that the defect held. A relaxation stops, often at its first step in the second functional, once it is predicted to gain under 4 meV more in the first or 8 meV in the second, and that gain is counted. One that runs out of steps may have up to 50 meV left. The size correction (after Kumagai and Oba) uses a static permittivity of 10.0 to 12.8 by axis. Of two sites it is on the one that is lowest at a charge of +1, by 0.18 eV in PBEsol. Its other charges were started only there, and on another site its levels may differ.", "VASP then ran HSE06 on two of the defect's structures and on the perfect cell, with the atoms held. Those are the states that were stable in r²SCAN or might become so, and the hybrid hasn't tested any other charge. The valence-band top is the perfect cell's highest level, moved by r²SCAN's step from its k-point to the true top, and the gap of 6.9 eV is HSE06's by our DFT code.", "As the Fermi level rises through the gap, the defect's charge goes from +1 to 0. (+1/0) isn't settled: at a charge of 0, the study in r²SCAN, with self-interaction taken out, traps its electron, and the hybrid binds it less than that study does, and by under 0.6 eV if at all, on a structure from that study. It isn't known whether the defect can turn negative.", "Counting from the valence-band top, the study from r²SCAN's energies, in the same gap, has (+1/0) at 5.85 eV. That study's energy at a charge of 0 isn't plain r²SCAN's, whose self-interaction tends to spread a carrier. The trapped electron's energy is taken from its orbital, as calculated in the same structure without that carrier.", "At a charge of +1, it has 3 Al at 1.95 to 2.18 Å and 1 Ga at 2.25 Å, where O had 3 Al at 1.86 to 1.98 Å and 1 Ga at 2.06 Å.", "With self-interaction taken out, the study in r²SCAN traps an electron 1.03 eV from the conduction-band bottom, at a charge of 0. Methods can differ by half an eV or more on such a carrier, even on one structure.", "These further numbers aren't settled. A state at a charge of 0 isn't counted, since a carrier is bound less than in r²SCAN with its self-interaction taken out. If it is counted, then by HSE06's own states, at +1 and 0, (+1/0) lies 0.19 eV below the conduction-band bottom.", "No starting structure put a second electron into the first one's distortion, so a state with two may lie lower than any here, which would deepen its level or add one.", "HSE06 often makes so wide a gap too narrow, by a few tenths of an eV or, in the widest, by over 2 eV, so levels may lie further from one edge or both than is given, and one just inside the true gap may be missed."]}, "run_times": {"this_property": ["Our DFT code, r²SCAN single point (20 atoms, 50 k-points): 4 s on 4 vCPUs (AMD EPYC 9R45).", "Our DFT code, HSE06 single point with band energies (20 atoms, 32 k-points, bands at 1 k-point): 32 s on 16 vCPUs (AMD EPYC).", "Our DFT code, r²SCAN single point with band energies (20 atoms, 108 k-points, bands at 4 k-points): 10 s on 4 vCPUs (AMD EPYC).", "Our DFT code, r²SCAN DFPT Γ-point phonons, permittivity and Born charges with their ground state (20 atoms, 50 k-points, 50-point k-mesh for the density and further k-points of its own for the field's response): 23 s on 16 vCPUs (AMD EPYC).", "pydefect, finite-size charge corrections, 13 runs: 2 to 3 s each on 4 vCPUs, summing to 27 s.", "Its runs, timed or not, include those on the perfect crystal, and the semilocal search for the defect's structures."]}}